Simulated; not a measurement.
{"formula": "PdAgAu", "space_group": "I4mm", "property": "electric field gradients and quadrupole couplings", "method": {"name": "r²SCAN", "program": "our DFT code", "known_error": "These runs use's own PAW data, which differ from the ground state's."}, "notes": ["The gradients are for atoms at rest. Vzz is the tensor's principal value of largest size. A coupling is the size of eQVzz/h, for the isotope's tabulated quadrupole moment Q (Stone, IAEA, INDC(NDS)-0833, 2021).", "Spin–orbit coupling is left out, which can move the gradients at and beside Au. In our tests it moved some heavy elements' by next to nothing, and Bi's in Bi₂Se₃ by over half."], "caution": "Some of these results are doubtful; see the notes after them.", "values": {"sites": {"Pd": {"Vzz_1e21_V_per_m2": 0.06, "asymmetry": 0.0, "isotope": "105Pd", "quadrupole_coupling_size_MHz": 1.01, "highest_NQR_line_MHz": 0.303}, "Ag": {"Vzz_1e21_V_per_m2": -1.83, "asymmetry": 0.0}, "Au": {"Vzz_1e21_V_per_m2": 2.17, "asymmetry": 0.0, "Vzz_axis": "along c", "isotope": "197Au", "quadrupole_coupling_size_MHz": 28.7, "highest_NQR_line_MHz": 14.3}}}, "structure": {"cell": {"a": 2.869, "c": 12.008}, "sites": [["Pd", "2a", 0, 0, 0], ["Ag", "2a", 0, 0, 0.3368], ["Au", "2a", 0, 0, 0.6637]], "relaxed_in": "r²SCAN", "starting_structure": "a calculated one from the Alexandria database"}, "ground_state": {"method": "r²SCAN", "program": "our DFT code", "energy_above_hull_meV_per_atom": 22, "magnetic_order": "none"}, "notes_on_the_results": {"notes": ["By Löwdin's projections in our DFT code, Au's d orbitals hold 9.76 electrons, and dxy + dx²−y² − (dxz + dyz)/2 − dz² is −0.01, with z along the axis of Vzz. These counts move charge from anions to cations, so they compare only between sites with like neighbours, and to about 0.03 electron. A positive imbalance makes Vzz more positive, but uneven p orbitals, which aren't counted, often outweigh it.", "The gradient at Pd is what is left of large parts that cancel. In our repeats of gradients over 0.3 × 10²¹ V/m² that passed our other checks, our DFT code's and VASP's sizes differed by over a quarter at 3 of 36 sites of Pd.", "The gradient at Au is less sure than the known error says. Those of linear gold(I) were 11 to 38% too small, and those of square-planar gold(III) up to 1.9 mm/s off, most of all where the measured one is near zero.", "At Pd and Ag, a coarser mesh of k-points may change the gradient by up to a quarter, or by 0.04 × 10²¹ V/m² where it is small.", "The remaining notes are on the crystal's structure and ground state.", "Another structure of this formula, one built by analogy with a form of LiPdAu, in space group C2, lies 22 meV per atom below the crystal."]}, "run_times": {"this_property": ["Our DFT code, r²SCAN single point with electric field gradients (3 atoms, 19,773 k-points): 2.2 min on 4 vCPUs (Intel Xeon).", "Our DFT code, r²SCAN single point with electric field gradients on a coarser k-mesh as a check (3 atoms, 8,000 k-points): 23 s on 4 vCPUs (Intel Xeon).", "Our DFT code, r²SCAN single point (3 atoms, 4,096 k-points): 72 s on 4 vCPUs (Intel Xeon).", "Together these used 15 vCPU-minutes."]}}